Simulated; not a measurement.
{"property": "how strain changes a hop's barrier", "host": "diamond", "formula": "C", "defect": "an interstitial Al", "symbol": "Al_i", "method": "Plane-wave PAW DFT, in a supercell of 256 sites with one k-point away from Γ, Gaussian smearing of 0.01 eV and no symmetry, at 0 K and without vibrations, dispersion or spin–orbit coupling. The starts are the lowest form and the highest saddle of the lowest path for long-range travel that a search with elastic bands had found in r²SCAN, without strain and with an older build. r²SCAN relaxed the atoms to 0.005 eV/Å without strain, and to 0.01 at each strain of the series. The saddle, to twice those forces, came from a minimum-mode search that tested its curvature and order once but not its ends, and was mostly followed by relaxations across that mode and our own Newton steps along it. HSE06, PBEsol and DD-r²SCAN each moved the atoms again, without strain. Each method has its own lattice and elastic constants, and its cutoff's middle is 450 eV in r²SCAN, 390 eV in HSE06, 390 eV in PBEsol and 450 eV in DD-r²SCAN. DD-r²SCAN is a dielectric-dependent global hybrid on r²SCAN, whose 17.3% of exact exchange is the inverse of r²SCAN's optical permittivity. Each relaxed cell was searched for lower electronic states. A strained one starts from the unstrained structure and magnetic order, so another form may come lower under strain. Dipoles come from the stress less the perfect supercell's, averaged over the defect's own symmetry. Charged formation energies have Kumagai and Oba's correction, with r²SCAN's static permittivity and its slope in the strain. Their dipoles take the band edge's own slope, in place of the program's estimated offset. A barrier is a plain difference of energies.", "known_error": "This kind missed its check against measurements. The main methods missed five measured migration volumes, all small, by 93% of their mean size on average. Only one was in a host with a gap, germanium, where r²SCAN has the right sign but over twice the size. No saddle's anisotropy was checked. A migration volume can depend on the supercell's size, mostly in oxides and Ge. In r²SCAN a larger supercell changed 13 of 77 migration volumes by over 10% and 0.5 Å³, with a median of 19% among those. Ten of them were among the 32 in oxides, and two among the five in Ge.", "definitions": "Strain and stress are positive in tension. The conventional cell's a lies along x and its b in the plane of x and y, and tensors are listed as xx, yy, zz, yz, xz and xy. The elastic dipole is minus the formation energy's slope in the strain, with the atoms' chemical potentials fixed. The relaxation volume is that energy's slope in the pressure, where 1 Å³ is 6.24 meV/GPa. It's the crystal's change of volume at a fixed number of sites. An atom's listed neighbours are only its nearest, and may leave out bonds that are over about a tenth longer. A charged defect's values depend on where its electrons go, and have the Fermi level tied to the valence band's top unless they name the conduction band. Where a strain splits either edge, dipoles and slopes take its mean. The barrier is the saddle's energy over the lowest form's, which needn't lie beside it, and leaves out the defect's formation. The migration dipole is the saddle's less the mean over the lowest form's orientations, and a positive migration volume means that pressure raises the barrier. Under biaxial strain the crystal is a film on the named plane with a free face, and under uniaxial stress a bar along the named direction with free sides, both by linear elasticity. Slopes are for the printed orientation under each equivalent plane or direction. The series takes at each sign the one that lowers the energy most, as if the defect could turn, and does so for the form and the saddle separately, so it gives the easiest copy of this hop, which needn't be enough for long-range travel. The barrier's slopes hold only while a strain splits the lowest form's orientations by less than kT.", "notes": ["This charge needn't be the stable one at a given Fermi level.", "PBEsol has no value for the saddle, since its spin was shared out differently."], "host_crystal": {"space_group": "Fd-3m", "a_b_c_Å": {"r²SCAN": [3.56, 3.56, 3.56], "HSE06": [3.545, 3.545, 3.545], "PBEsol": [3.554, 3.554, 3.554], "DD-r²SCAN": [3.546, 3.546, 3.546]}, "volume_per_atom_Å3": {"r²SCAN": 5.64, "HSE06": 5.57, "PBEsol": 5.61, "DD-r²SCAN": 5.57}, "bulk_modulus_GPa": {"r²SCAN": 451, "HSE06": 471, "PBEsol": 451, "DD-r²SCAN": 471}, "elastic_constants_in_r²SCAN_GPa": {"C11": 1113, "C12": 120, "C44": 588}, "band_gap_eV": {"r²SCAN": 4.36, "HSE06": 5.33, "PBEsol": 4.03, "DD-r²SCAN": 5.62}, "gap_under_pressure_meV_per_GPa": {"r²SCAN": 5.1, "HSE06": 5.3, "PBEsol": 5.0, "DD-r²SCAN": 5.4}}, "lowest_form": {"charge": 1, "net_spin_μB": 0, "structure_in_r²SCAN": {"point_group_within_0.04_Å": "m", "in_words": "One Al lies between the sites, with 9 C at 1.68 to 1.98 Å. One C has 3 C at 1.42 to 1.52 Å and 1 Al at 1.68 Å, and lies 0.52 Å from a site of C, which in the perfect crystal has 4 neighbours at a mean 1.54 Å. The host's other largest moves are C by 0.41 Å and C by 0.30 Å.", "nearest_atoms_Å": ["C -0.17 -0.58 0.58", "Al 0.17 0.58 -0.58", "C -1.27 -1.22 1.22", "C 0.57 0.53 1.30", "C 0.57 -1.30 -0.53", "C -1.51 0.88 -0.88", "C -0.54 1.72 -1.72", "C 1.48 -0.28 -1.56", "C 1.48 1.56 0.28", "C 0.50 2.53 -0.69", "C 0.50 0.69 -2.53"]}, "Bader_charges_and_volumes_in_r²SCAN": "Al +2.51 e and 2.5 Å³; C -0.54 e and 6.3 Å³", "elastic_dipole_eV": {"r²SCAN": [38.4, 46.3, 46.3, -24.0, 15.0, -15.0], "HSE06": [38.6, 46.6, 46.6, -24.1, 15.5, -15.5], "PBEsol": [37.8, 45.4, 45.4, -23.4, 14.4, -14.4], "DD-r²SCAN": [38.8, 47.0, 47.0, -24.4, 15.7, -15.7]}, "relaxation_volume_Å3": {"r²SCAN": 15.5, "HSE06": 15.0, "PBEsol": 15.2, "DD-r²SCAN": 15.1}, "relaxation_volume_with_the_Fermi_level_at_the_conduction_band_Å3": {"r²SCAN": 16.3, "HSE06": 15.8, "PBEsol": 16.0, "DD-r²SCAN": 15.9}}, "saddle": {"charge": 1, "net_spin_μB": 0, "structure_in_r²SCAN": {"point_group_within_0.04_Å": "2", "in_words": "One Al lies between the sites, with 6 C at 1.74 to 1.83 Å. One C has 3 C at 1.41 to 1.53 Å and 1 Al at 1.76 Å, and lies 0.51 Å from a site of C, which in the perfect crystal has 4 neighbours at a mean 1.54 Å. The host's other largest moves are C by 0.51 Å, C by 0.32 Å and C by 0.32 Å. The largest moments, in μB, are -0.17 on C, 0.17 on C, 0.13 on C and -0.13 on C.", "nearest_atoms_Å": ["C -0.79 0.17 0.34", "Al 0.79 -0.17 -0.34", "C -1.45 1.25 0.97", "C 0.10 -0.50 1.24", "C -1.41 -0.63 -0.81", "C 1.54 -1.72 -0.12", "C 0.57 1.39 -1.09", "C 1.44 0.35 -1.97", "C 2.42 -0.69 -0.99"]}, "Bader_charges_and_volumes_in_r²SCAN": "Al +2.51 e and 2.6 Å³; C -0.37 e and 6.0 Å³", "elastic_dipole_eV": {"r²SCAN": [48.5, 43.9, 48.5, -6.5, -31.1, -6.5], "HSE06": [49.0, 44.6, 49.0, -6.5, -31.8, -6.5], "DD-r²SCAN": [49.7, 44.4, 49.7, -6.4, -31.7, -6.4]}, "relaxation_volume_Å3": {"r²SCAN": 16.7, "HSE06": 16.2, "DD-r²SCAN": 16.3}, "relaxation_volume_with_the_Fermi_level_at_the_conduction_band_Å3": {"r²SCAN": 17.5, "HSE06": 17.0, "DD-r²SCAN": 17.2}}, "hop": {"largest_moves_between_its_ends": "Al by (0.9, 0.2, 0.9) Å", "barrier_eV": {"r²SCAN": 0.49, "HSE06": 0.67, "DD-r²SCAN": 0.61}, "migration_dipole_eV": {"r²SCAN": [4.8, 0.2, 4.8, -6.5, -31.1, -6.5], "HSE06": [5.0, 0.7, 5.0, -6.5, -31.8, -6.5], "DD-r²SCAN": [5.4, 0.1, 5.4, -6.4, -31.7, -6.4]}, "migration_volume_Å3": {"r²SCAN": 1.2, "HSE06": 1.2, "DD-r²SCAN": 1.2}, "slopes_of_the_barrier": {"meV_per_%_of_biaxial_strain": {"(0 0 1), (1 0 0)": {"r²SCAN": -40, "HSE06": -45, "DD-r²SCAN": -43}, "(0 1 0)": {"r²SCAN": -96, "HSE06": -99, "DD-r²SCAN": -107}}, "meV_per_%_of_strain_under_uniaxial_stress": {"[1 1 0], [0 1 1]": {"r²SCAN": 46, "HSE06": 43, "DD-r²SCAN": 44}, "[1 -1 0], [0 1 -1]": {"r²SCAN": -85, "HSE06": -88, "DD-r²SCAN": -86}, "[1 0 -1]": {"r²SCAN": -362, "HSE06": -370, "DD-r²SCAN": -374}, "[1 0 1]": {"r²SCAN": 268, "HSE06": 272, "DD-r²SCAN": 267}}}, "classical_rates_with_an_assumed_prefactor_of_1e13_per_s": {"at_400_°C": {"log10_of_hops_per_s": {"r²SCAN": 9.3, "HSE06": 8.0, "DD-r²SCAN": 8.5}, "factor_at_1_GPa_of_pressure": {"r²SCAN": 0.88, "HSE06": 0.88, "DD-r²SCAN": 0.88}, "range_of_the_methods_in_decades": 1.3}, "at_1000_°C": {"log10_of_hops_per_s": {"r²SCAN": 11.1, "HSE06": 10.4, "DD-r²SCAN": 10.6}, "factor_at_1_GPa_of_pressure": {"r²SCAN": 0.94, "HSE06": 0.93, "DD-r²SCAN": 0.93}, "range_of_the_methods_in_decades": 0.7}}}, "agreement_of_the_methods": "Each of the defect's volumes and slopes has 3 to 4 methods. Of the 11 that aren't close to zero, they agree on every sign, and their range is a median 3% of the largest size.", "series_in_r²SCAN": {"hydrostatic_pressure": {"volume_change_%": [-1.5, 0.0, 1.5], "pressure_GPa": [6.97, 0.0, -6.56], "lowest_form": {"mean_distance_from_Al_to_its_5_nearest_C_Å": [1.763, 1.772, 1.78]}, "saddle": {"mean_distance_from_Al_to_its_6_nearest_C_Å": [1.764, 1.773, 1.782]}, "barrier_eV": [0.539, 0.489, 0.441]}, "biaxial_strain_on_(0 0 1)_unless_another_is_named": {"strain_%": [-2.0, -1.0, 0.0, 1.0, 2.0], "stress_GPa": [-26.07, -12.54, 0.0, 11.62, 22.38], "volume_change_per_unit_strain": 1.78, "lowest_form": {"plane": ["(0 0 1)", "(0 0 1)", null, "(1 0 0)", "(1 0 0)"], "mean_distance_from_Al_to_its_5_nearest_C_Å": [1.75, 1.761, 1.772, 1.78, 1.788]}, "saddle": {"plane": ["(0 0 1)", "(0 0 1)", null, "(0 1 0)", "(0 1 0)"], "mean_distance_from_Al_to_its_6_nearest_C_Å": [1.753, 1.763, 1.773, 1.784, 1.795]}, "barrier_eV": [0.633, 0.561, 0.489, 0.456, 0.42]}, "uniaxial_stress_along_[1 1 0]_unless_another_is_named": {"strain_%": [-1.0, 0.0, 1.0], "stress_GPa": [-12.3, 0.0, 11.54], "volume_change_per_unit_strain": 0.88, "lowest_form": {"direction": ["[0 1 1]", null, "[0 1 -1]"], "mean_distance_from_Al_to_its_5_nearest_C_Å": [1.769, 1.772, 1.777]}, "saddle": {"direction": ["[1 0 1]", null, "[1 0 -1]"], "mean_distance_from_Al_to_its_6_nearest_C_Å": [1.771, 1.773, 1.782]}, "barrier_eV": [0.434, 0.489, 0.406]}}, "run_times": ["r²SCAN relaxation and search for lower states of the perfect supercell, in the DFT code (256 atoms): 114 s on 8 vCPUs (AMD EPYC).", "r²SCAN relaxation and search for lower states, in the DFT code (257 atoms): 162 s on 8 vCPUs (AMD EPYC).", "r²SCAN relaxations and searches for lower states under strain of the perfect supercell, in the DFT code, 8 runs (256 atoms): 126 to 241 s each on 8 vCPUs (AMD EPYC).", "r²SCAN relaxations and searches for lower states under strain, in the DFT code (257 atoms): 506 s on 8 vCPUs (AMD EPYC).", "r²SCAN saddle search and search for lower states, in the DFT code (257 atoms): 893 s on 8 vCPUs (AMD EPYC).", "r²SCAN saddle searches and searches for lower states under strain, in the DFT code (257 atoms): 1,309 s on 8 vCPUs (AMD EPYC).", "HSE06 relaxation and search for lower states of the perfect supercell, in the DFT code (256 atoms): 571 s on 8 vCPUs (AMD EPYC).", "HSE06 relaxation and search for lower states, in the DFT code (257 atoms): 33 s on one H100.", "HSE06 saddle search and search for lower states, in the DFT code (257 atoms): 57 s on one H100.", "PBEsol relaxation and search for lower states of the perfect supercell, in the DFT code (256 atoms): 39 s on 8 vCPUs (AMD EPYC).", "PBEsol relaxation and search for lower states, in the DFT code (257 atoms): 89 s on 8 vCPUs (AMD EPYC).", "PBEsol saddle search and search for lower states, in the DFT code (257 atoms): 108 s on 8 vCPUs (AMD EPYC).", "DD-r²SCAN relaxation and search for lower states of the perfect supercell, in the DFT code (256 atoms): 37 s on one H200.", "DD-r²SCAN relaxation and search for lower states, in the DFT code (257 atoms): 41 s on one H200.", "DD-r²SCAN saddle search and search for lower states, in the DFT code (257 atoms): 63 s on one H200."]}